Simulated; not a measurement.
{"formula": "Co2RhSi2", "space_group": "P4/mbm", "property": "magnetic moments under pressure", "method": {"name": "r²SCAN, from cells of slightly less and more volume with the shape and atoms relaxed, at 0 K", "program": "dft", "known_error": "In our tests of r²SCAN on three strongly magnetic metals, the net moment's fall with pressure was within 12% of the measured one in two of them, but three times too small in YFe₂, and in 29 crystals whose d ln m/d ln V was 1 or more, another meta-GGA found no magnetic order in half, and typically differed by a factor of two in the rest."}, "notes": ["The remaining notes are on the crystal's structure and ground state.", "r²SCAN puts the magnetic metals Cr, Fe and Co too low in energy beside many of their compounds, so one that has been made can seem unstable, most of all where that element is among its competing phases.", "r²SCAN can give a metal moments that are too large, or that the real one lacks, and can choose the wrong order."], "values": {"log_moment_slope_with_log_volume": 3.53, "hydrostatic_bulk_modulus_GPa": 237}, "structure": {"cell": {"a": 6.536, "c": 2.656}, "sites": [["Co", "4g", 0.1442, 0.6442, 0], ["Rh", "2b", 0, 0, 0.5], ["Si", "4h", 0.3501, 0.8501, 0.5]], "relaxed_in": "r²SCAN", "starting_structure": "a calculated one from the Alexandria database"}, "ground_state": {"method": "r²SCAN", "program": "dft", "energy_above_hull_meV_per_atom": 129, "magnetic_order": "antiferromagnetic"}, "notes_on_the_results": {"notes": ["With 2% less and more volume (steps of 0.02 in ln V), and the shape and atoms relaxed, in the same magnetic order, the pressure changes by +4.96 and −4.50 GPa, which is a bulk modulus of 237 GPa. Each 1% of volume changes a by 0.30% and c by 0.40%.", "The integral of the spin density's size, which is 0.30 μB per atom, changes by −6.93% when squeezed and by +7.19% when stretched, so d ln m/d ln V is 3.53."]}, "run_times": {"this_property": ["r²SCAN relaxation in a fixed cell, 5 runs (10 atoms, 792 k-points, spin-polarised): from 22 s (1 step) to 55 s (4 steps) on 16 vCPUs (Intel Xeon), summing to 2.9 min."]}}